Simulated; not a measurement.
{"formula": "SrInF5", "space_group": "C2/c", "property": "large polarons", "method": {"name": "r²SCAN, by Fröhlich's model and Feynman's solution of it, from the band masses, the Born charges and the vibrations at Γ", "program": "dft", "known_error": "In our tests on six simple semiconductors and halides, the electrons' coupling lay within 20% of the value that follows from measurements in five (listed by Devreese, arXiv:cond-mat/0004497) and was half of it in CuCl (whose measured phonon we took from memory), and holes, edges of d or f bands and compounds of Pb, Bi or Po weren't tested."}, "notes": ["Spin–orbit coupling is left out. Where an edge is made of the levels of In, other than s levels, it can change that carrier's mass severalfold, and the other values change with the mass.", "Masses are in electron masses, at the polar phonons' energy from each band edge, and α is the Fröhlich coupling. The model leaves out short-range forces, which can trap a carrier whatever its α.", "Here k is in the reciprocal vectors of the cell that is given.", "The remaining notes are on the crystal's structure and ground state.", "The gap of a halide in r²SCAN is typically 25 to 35% too narrow, by our tests."], "caution": "Some of these results are doubtful; see the notes after them.", "structure": {"cell": {"a": 9.679, "b": 6.948, "c": 8.185, "beta": 115.09}, "sites": [["Sr", "4e", 0, 0.4575, 0.25], ["In", "4a", 0, 0, 0], ["F", "4e", 0, 0.0839, 0.25], ["F", "8f", 0.0089, 0.2977, 0.9716], ["F", "8f", 0.2307, 0.0175, 0.6183]], "relaxed_in": "r²SCAN", "starting_structure": "a calculated one from the Alexandria database"}, "values": {"electron_frohlich_coupling": 5.12, "electron_polaron_binding_meV": 214, "electron_polaron_mass_m_e": 2.6, "hole_frohlich_coupling": null, "hole_polaron_binding_meV": null, "hole_polaron_mass_m_e": null, "mean_longitudinal_polar_phonon_meV": 39}, "ground_state": {"method": "r²SCAN", "program": "dft", "energy_above_hull_meV_per_atom": 47, "magnetic_order": "none"}, "notes_on_the_results": {"notes": ["ε∞ is 2.02 and ε₀ is 6.31, and 1/ε∞ − 1/ε₀, as a mean over directions, is 0.334. The longitudinal polar modes that screen most lie between 18 and 71 meV. One mean stands for them only roughly.", "Electrons, at Γ: the conductivity mass is 0.63, and α uses ⟨√m⟩² = 0.63. Summed over the polar modes, α is 5.12, and with a mean phonon of 39 meV the length √(ħ/2mω) is 12.5 Å. The polaron is bound by 214 meV, and its mass is 2.6.", "Holes, at Γ: the conductivity mass is 7.6, and α uses ⟨√m⟩² = 8.5. Summed over the polar modes, α is 19.17, and with a mean phonon of 39 meV the length √(ħ/2mω) is 3.4 Å. The polaron is bound by 1610 meV, and its mass is 27000. With the band's anisotropy, the coupling is taken to add to the polaron's mass as α = 21.23 would in a round band. By direction and band, the masses run from about 4.3 to 18 or more, so one mass stands for them only roughly. The polaron's binding and mass are unsure, since so strongly coupled a carrier may well trap itself and hop, which a large polaron's model doesn't describe. None of these numbers for the holes counts as a value, since in r²SCAN another valley at the zone-boundary point k = (0.5, 0.5, 0), or a flat stretch of the band, lies within 0.05 eV of their edge, and the model leaves that out."]}, "run_times": {"this_property": ["r²SCAN DFPT Γ-point phonons, permittivity and Born charges with their ground state (14 atoms, 45 k-points, further k-points of its own for the field's response): 28 s on 16 vCPUs (AMD EPYC).", "r²SCAN single point with band energies (14 atoms, 45 k-points, bands at 105 k-points): 11 s on 16 vCPUs (AMD EPYC).", "r²SCAN single point with band energies, 3 runs (14 atoms, 45 k-points, bands at 22 k-points): 13 to 15 s each on 4 vCPUs (AMD EPYC), summing to 43 s.", "Together these used 13 vCPU-minutes."]}}